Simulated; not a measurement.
{"material": "amorphous SiO₂/largely crystalline HfO₂ with an oxide layer of 75% B and 25% Tm", "family": "dipole layers between amorphous silica and largely crystalline hafnia", "design": {"dopant": "Tm", "codopant": "B", "share": 75}, "added_cations_1e14_per_cm2": {"B": 5.44, "Tm": 1.81}, "method": "Learned potentials made this structure. NEP89 quenched the two films, and PET-MAD relaxed them, and then, with every mass set to 25 u, melted the middle of the stack at 5000 K, held it at 3200 K for 4.5 ps, cooled it to 1400 K in 9 ps and then to 100 K, and relaxed it. r²SCAN in our DFT code at 500 eV (PAW, Γ point, dipole correction) then relaxed it for up to 12 steps, towards 0.12 eV/Å. Atoms tagged 0 stayed where the potentials put them, and those tagged 2 moved as one body. The undoped stacks' and crystalline oxides' values were calculated beforehand in our DFT code, with the same PAW files. A threshold shift is the vacuum step of a blank, which is the same stack with a layer of HfO₂, less this stack's. The learned potential is poor for open 4f shells, so it melted Lu in place of Tm, and only the DFT relaxation tells the two apart. There Tm is trivalent, with its 4f electrons held in the core, so their levels are left out of the gap.", "check_against_measurements": "This method missed its check: for six elements, differences between mean shifts were 0.32 V off, where 0.25 was allowed and predicting no change gives 0.44. That supports a large change's direction, and not its size. The other quantities are unchecked. No measured shift was compared for B. No measured shift was compared for Tm.", "limits": "There is no silicon channel, gate metal or fixed charge, and the layer was put at the interface by hand. The potentials have no explicit long-range electrostatics. PET-MAD's energies favour large dipoles more than r²SCAN's do, so it probably exaggerates differences between layers. The slab's free faces can set its gap. The melt's height is fixed by an assumed volume for each oxide, which the added thickness mostly repeats.", "note": "This is one small glass. Its step scatters from glass to glass by 0.6 to 1.2 V, depending on the layer, so only the mean of many is a prediction. A state's shares are as our DFT code divides it among the atoms, and another division would give other shares.", "caution": "Some of these results are doubtful; see the notes after them.", "zero_of_the_shifts": "The blank only adds HfO₂ to HfO₂, which should shift nothing, yet its vacuum step lies 0.26 ± 0.05 V from that of the stack with no layer, for an unknown cause. So the zero of these shifts is unsure by about that much, and those from the blank were mostly more negative than the measured ones. This layer's mean shift is negative from the blank and positive from the stack with no layer, so the calculation doesn't show which way it moves a threshold.", "threshold_shift_of_all_cells_V": {"mean": -0.228, "standard_error": 0.086, "cells": 127, "mean_from_the_stack_with_no_layer": 0.036}, "r2SCAN": {"vacuum_step_hafnia_less_silica_eV": -1.926, "slab_gap_eV": 3.253, "highest_filled_state_shares": {"O": 0.95, "Si": 0.03, "Hf": 0.01, "Tm": 0.02, "B": 0.0}, "lowest_empty_state_shares": {"O": 0.42, "Si": 0.0, "Hf": 0.57, "Tm": 0.01, "B": 0.01}, "threshold_shift_V": 0.512, "largest_force_left_eV_per_angstrom": 0.082, "dopants": {"B": {"effective_coordination_number": 2.98, "oxygen_bond_angstrom": 1.369, "share_of_its_oxygens_on_Si": 0.33, "share_of_its_oxygens_on_Hf": 0.47}, "Tm": {"effective_coordination_number": 5.2, "oxygen_bond_angstrom": 2.211, "share_of_its_oxygens_on_Si": 0.33, "share_of_its_oxygens_on_Hf": 0.75}}, "Si_O_Si_bridges": 43, "oxygens_on_one_Si": 10, "O_O_bonds": 0}, "structure_from_the_learned_potentials": {"cell_angstrom": [10.5, 10.5, 29.0], "elements": "O O O O O Si Si O Si Si Si O Si Si O O O Si O Si Si O O Si Si Si O O O O O Si O O O O O O O O Si O O O Si O O O O O O O O Si O O O Si Si O Si Si Si O Si O Si O O O O O Hf O O O Hf O Hf O O O O O O O Hf O O O Hf Hf O O O O Hf O O O O O O Hf Hf O Hf O Hf O O Hf O O Hf Hf O O Hf O Hf O Hf O Hf O Hf O O Hf O Hf O O Hf O O O O O O O Hf Hf O O O O Tm B O O B B B O O B O O B Tm O O", "tags": "10101100000011110010110100110001001100111010000101011100101101001011011021122222121211221221222121211111111222211122211221121112221212122121121111111111111111111111", "positions_angstrom": [[9.625, 7.328, 10.379], [6.463, 9.793, 5.483], [8.46, 6.212, 12.44], [7.145, 3.904, 5.864], [6.183, 5.0, 12.655], [9.258, 0.829, 9.186], [5.062, 9.721, 6.321], [4.737, 3.018, 6.407], [2.286, 0.317, 6.4], [1.471, 7.931, 7.669], [6.609, 5.971, 8.756], [3.157, 4.156, 8.137], [1.694, 4.946, 12.281], [9.67, 6.064, 11.393], [1.242, 8.254, 9.271], [2.923, 6.554, 15.33], [5.326, 6.929, 8.382], [5.747, 4.28, 6.598], [2.88, 5.298, 13.328], [3.699, 2.698, 7.597], [0.06, 8.644, 10.325], [4.918, 3.214, 11.348], [3.79, 0.089, 5.764], [6.308, 3.415, 12.224], [8.681, 3.822, 6.432], [6.807, 9.943, 8.75], [9.745, 9.981, 9.911], [0.682, 2.466, 14.898], [4.597, 8.189, 6.211], [6.177, 4.528, 8.149], [0.676, 4.201, 8.776], [4.057, 2.215, 10.395], [8.748, 3.639, 8.051], [8.982, 10.395, 5.544], [0.516, 6.063, 12.283], [6.84, 5.932, 10.323], [1.889, 9.407, 7.112], [8.011, 6.479, 8.035], [9.764, 2.163, 9.971], [7.636, 0.798, 9.136], [2.143, 4.085, 9.448], [4.516, 2.015, 8.816], [3.902, 0.63, 14.125], [9.978, 0.842, 7.76], [9.97, 1.032, 6.144], [5.452, 10.163, 7.86], [8.366, 7.775, 5.721], [2.499, 2.675, 10.174], [2.732, 6.909, 7.417], [0.433, 8.983, 11.857], [0.962, 0.732, 5.536], [10.27, 0.362, 13.267], [3.982, 0.899, 11.288], [3.455, 10.421, 15.517], [9.45, 2.54, 5.785], [2.49, 1.681, 7.274], [6.362, 7.66, 12.236], [7.912, 9.303, 6.062], [6.11, 9.186, 11.767], [6.348, 9.205, 10.115], [9.066, 6.73, 6.776], [6.92, 6.222, 11.915], [4.341, 6.862, 7.072], [4.889, 5.607, 6.167], [3.618, 0.053, 12.606], [9.337, 5.275, 6.094], [9.73, 3.683, 9.346], [4.546, 9.272, 12.299], [0.046, 7.358, 7.106], [2.266, 5.071, 10.741], [9.43, 4.721, 10.528], [7.828, 9.237, 7.696], [9.544, 9.345, 21.977], [6.902, 5.815, 19.32], [3.272, 4.233, 15.443], [0.156, 0.595, 21.698], [6.875, 7.594, 23.068], [5.724, 2.344, 23.507], [4.284, 2.343, 21.988], [2.916, 9.336, 23.45], [6.499, 8.121, 18.433], [0.472, 5.845, 23.513], [4.191, 9.143, 19.956], [5.724, 5.848, 23.507], [6.701, 2.725, 13.71], [9.158, 2.38, 19.826], [6.876, 4.095, 23.073], [2.914, 5.839, 23.461], [9.365, 5.729, 19.769], [0.157, 4.093, 21.701], [9.541, 2.345, 21.98], [2.595, 7.832, 19.444], [2.879, 0.593, 21.502], [5.404, 4.093, 21.692], [2.915, 2.335, 23.466], [3.918, 7.848, 17.873], [9.542, 5.845, 21.976], [3.935, 3.872, 17.786], [0.472, 2.342, 23.517], [2.154, 0.581, 16.366], [3.906, 0.958, 18.62], [4.025, 5.808, 19.774], [5.734, 5.965, 16.398], [5.395, 2.203, 17.891], [7.922, 3.156, 15.358], [6.747, 0.516, 18.416], [10.482, 0.667, 15.535], [5.406, 7.591, 21.682], [4.287, 5.841, 21.987], [2.882, 7.581, 21.502], [8.163, 2.348, 23.445], [8.256, 7.442, 19.325], [2.933, 8.897, 15.238], [1.578, 9.456, 19.128], [1.624, 7.59, 23.087], [1.622, 4.09, 23.093], [8.132, 4.095, 21.488], [9.195, 7.322, 17.567], [5.325, 6.384, 18.256], [8.132, 0.599, 21.488], [6.873, 0.595, 23.071], [6.302, 3.121, 19.3], [1.839, 0.796, 18.459], [8.163, 9.345, 23.438], [2.485, 4.375, 19.345], [9.098, 9.299, 19.784], [8.684, 0.608, 19.068], [2.879, 4.082, 21.509], [0.473, 9.342, 23.514], [4.289, 9.341, 21.979], [8.596, 1.35, 15.406], [1.624, 0.591, 23.089], [8.699, 4.025, 17.372], [0.16, 7.595, 21.693], [8.037, 4.074, 19.332], [5.724, 9.345, 23.501], [8.164, 5.848, 23.44], [7.072, 10.278, 12.415], [8.134, 7.592, 21.486], [1.728, 2.545, 19.397], [1.478, 6.111, 19.122], [5.402, 0.595, 21.686], [9.183, 7.552, 15.568], [5.122, 9.641, 18.291], [2.025, 10.416, 12.696], [10.216, 5.948, 15.523], [1.025, 3.553, 12.78], [9.322, 3.347, 13.746], [10.391, 5.412, 17.492], [0.189, 3.145, 13.828], [4.759, 10.415, 16.478], [10.157, 9.219, 15.429], [3.619, 7.723, 15.184], [2.977, 4.132, 16.755], [6.001, 6.979, 15.487], [10.248, 0.757, 17.73], [1.749, 4.308, 17.301], [0.707, 10.107, 12.602], [6.252, 2.828, 16.33], [7.271, 7.293, 15.17], [3.02, 5.354, 14.675], [8.306, 1.417, 12.714], [4.974, 7.747, 14.997], [7.495, 2.801, 11.36]]}, "structure_after_r2SCAN": {"cell_angstrom": [10.5, 10.5, 29.0], "elements": "O O O O O Si Si O Si Si Si O Si Si O O O Si O Si Si O O Si Si Si O O O O O Si O O O O O O O O Si O O O Si O O O O O O O O Si O O O Si Si O Si Si Si O Si O Si O O O O O Hf O O O Hf O Hf O O O O O O O Hf O O O Hf Hf O O O O Hf O O O O O O Hf Hf O Hf O Hf O O Hf O O Hf Hf O O Hf O Hf O Hf O Hf O Hf O O Hf O Hf O O Hf O O O O O O O Hf Hf O O O O Tm B O O B B B O O B O O B Tm O O", "tags": "10101100000011110010110100110001001100111010000101011100101101001011011021122222121211221221222121211111111222211122211221121112221212122121121111111111111111111111", "positions_angstrom": [[9.572, 7.298, 10.301], [6.463, 9.793, 5.483], [8.517, 6.173, 12.431], [7.145, 3.904, 5.864], [6.176, 5.011, 12.605], [9.264, 0.796, 9.166], [5.062, 9.721, 6.321], [4.737, 3.018, 6.407], [2.286, 0.317, 6.4], [1.471, 7.931, 7.669], [6.609, 5.971, 8.756], [3.157, 4.156, 8.137], [1.772, 5.032, 12.147], [9.689, 6.052, 11.33], [1.238, 8.243, 9.266], [3.228, 6.488, 15.181], [5.326, 6.929, 8.382], [5.747, 4.28, 6.598], [2.994, 5.46, 13.093], [3.699, 2.698, 7.597], [0.032, 8.594, 10.291], [4.8, 3.178, 11.39], [3.79, 0.089, 5.764], [6.275, 3.444, 12.074], [8.681, 3.822, 6.432], [6.807, 9.943, 8.75], [9.753, 9.973, 9.921], [0.786, 2.38, 14.677], [4.597, 8.189, 6.211], [6.177, 4.528, 8.149], [0.676, 4.201, 8.776], [4.009, 2.203, 10.362], [8.748, 3.639, 8.051], [8.982, 10.395, 5.544], [0.566, 6.115, 12.159], [6.871, 5.951, 10.317], [1.889, 9.407, 7.112], [8.011, 6.479, 8.035], [9.734, 2.134, 9.997], [7.644, 0.788, 9.167], [2.148, 4.094, 9.414], [4.516, 2.015, 8.816], [3.929, 0.681, 13.877], [9.978, 0.842, 7.76], [9.97, 1.032, 6.144], [5.452, 10.163, 7.86], [8.366, 7.775, 5.721], [2.457, 2.683, 10.156], [2.732, 6.909, 7.417], [0.391, 8.864, 11.832], [0.962, 0.732, 5.536], [10.309, 0.391, 13.024], [3.957, 0.792, 11.082], [3.589, 10.395, 15.244], [9.45, 2.54, 5.785], [2.49, 1.681, 7.274], [6.503, 7.698, 12.234], [7.912, 9.303, 6.062], [6.18, 9.19, 11.705], [6.374, 9.135, 10.063], [9.066, 6.73, 6.776], [6.962, 6.227, 11.903], [4.341, 6.862, 7.072], [4.889, 5.607, 6.167], [3.633, -0.014, 12.421], [9.337, 5.275, 6.094], [9.73, 3.668, 9.333], [4.613, 9.23, 12.208], [0.046, 7.358, 7.106], [2.33, 5.151, 10.614], [9.451, 4.684, 10.528], [7.828, 9.237, 7.696], [9.68, 9.082, 21.501], [7.05, 5.577, 18.864], [3.404, 4.142, 15.044], [0.293, 0.333, 21.222], [7.012, 7.332, 22.592], [5.861, 2.082, 23.031], [4.421, 2.08, 21.512], [3.052, 9.074, 22.974], [6.655, 7.894, 18.012], [0.608, 5.583, 23.037], [4.36, 8.866, 19.511], [5.861, 5.586, 23.031], [6.848, 2.642, 13.412], [9.266, 2.14, 19.372], [7.013, 3.833, 22.597], [3.051, 5.577, 22.985], [9.509, 5.482, 19.291], [0.294, 3.831, 21.225], [9.678, 2.083, 21.504], [2.757, 7.561, 18.973], [3.015, 0.331, 21.026], [5.541, 3.83, 21.216], [3.052, 2.073, 22.99], [4.097, 7.662, 17.416], [9.679, 5.583, 21.5], [4.018, 3.529, 17.339], [0.609, 2.08, 23.041], [2.295, 0.486, 16.105], [4.045, 0.7, 18.337], [4.171, 5.559, 19.291], [5.965, 5.78, 15.966], [5.5, 1.923, 17.434], [8.055, 3.01, 15.1], [6.892, 0.262, 17.998], [10.586, 0.559, 15.266], [5.542, 7.329, 21.206], [4.424, 5.579, 21.511], [3.018, 7.318, 21.026], [8.3, 2.086, 22.969], [8.424, 7.206, 18.835], [3.168, 8.843, 14.972], [1.722, 9.16, 18.742], [1.761, 7.328, 22.611], [1.759, 3.828, 22.617], [8.269, 3.832, 21.012], [9.362, 7.138, 17.082], [5.493, 6.178, 17.808], [8.268, 0.337, 21.012], [7.009, 0.333, 22.595], [6.423, 2.846, 18.856], [1.997, 0.554, 18.187], [8.3, 9.083, 22.962], [2.621, 4.118, 18.886], [9.237, 9.043, 19.339], [8.808, 0.355, 18.645], [3.016, 3.82, 21.033], [0.61, 9.08, 23.038], [4.426, 9.079, 21.503], [8.722, 1.232, 15.382], [1.761, 0.328, 22.613], [8.823, 3.875, 16.94], [0.297, 7.333, 21.217], [8.133, 3.821, 18.885], [5.861, 9.082, 23.025], [8.301, 5.586, 22.964], [7.124, 10.352, 12.238], [8.271, 7.33, 21.01], [1.817, 2.33, 19.038], [1.625, 5.865, 18.671], [5.539, 0.332, 21.21], [9.448, 7.39, 15.062], [5.279, 9.418, 17.876], [2.054, 10.277, 12.539], [10.5, 5.798, 15.096], [1.161, 3.623, 12.654], [9.432, 3.175, 13.447], [10.542, 5.232, 17.078], [0.311, 3.076, 13.614], [4.935, 10.463, 16.149], [10.377, 9.093, 15.042], [3.881, 7.68, 14.988], [3.08, 3.881, 16.325], [6.246, 6.872, 15.158], [10.439, 0.503, 17.433], [1.856, 4.057, 16.874], [0.717, 10.036, 12.473], [6.331, 2.741, 15.961], [7.51, 7.176, 14.838], [3.207, 5.354, 14.423], [8.397, 1.526, 12.188], [5.237, 7.739, 14.805], [7.375, 2.985, 11.022]]}, "notes_on_the_results": {"known_limit": "Where our DFT code holds a lanthanide's 4f shell in the core, it uses pslibrary's PAW files with an added f projector. That projector was set by agreement with VASP, so a repeat in VASP isn't wholly independent. "}, "run_times": ["melt and quench of 2 cells with the learned potential PET-MAD, 64 runs (164 atoms): 2,099 to 4,952 s each on 4 vCPUs (AMD EPYC, Intel Xeon).", "r²SCAN relaxation in our DFT code, 128 runs (164 atoms): 104 to 811 s each on 16 vCPUs (AMD EPYC, Intel Xeon).", "HSE06 single point in our DFT code, 4 runs (164 atoms): 453 to 1,046 s each on 16 vCPUs (AMD EPYC, Intel Xeon)."]}